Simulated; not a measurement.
{"material": "Cmcm ScGe(010) on Cmcm SrSn(010)", "family": "joints between two conductors", "design": {"substrate": "SrSn", "film": "ScGe", "fit": 1}, "method": "One abrupt interface between two stoichiometric slabs in vacuum, at 0 K, with the film strained to the substrate. Indices are on the axes of each space group's standard setting. Each crystal was relaxed beforehand in r²SCAN+rVV10 in VASP. The learned potential PET-MAD ranked its faces and endings, and with D3 chose the arrangement, and but for magnetic metals and some other magnets set the film's thinning and inner displacements and each slab's far face, which DFT holds as they are. r²SCAN+rVV10 in our DFT code (PAW, 480 eV, dipole correction) relaxed up to 6 Å on each side of the interface, and the same atoms of each slab alone, for up to three pairs of endings. The values are those of the pair with the highest work of separation less the cost of its two cuts, which is the potential's less what the bare slabs gain in DFT.", "check_against_measurements": {"summary": "The works were compared with published values for 30 pairs. The 6 pairs of solid elements, whose values rest on estimated surface energies, were 0.27 J/m² off (root mean square), but the 24 of a metal on a carbide, nitride or boride, mostly measured as liquid drops and then raised by 28% (the median by which the solid metals' calculated surface energies exceed their liquids' measured surface tensions), were 1.3 J/m² too high on average, and their differences hardly beat predicting none (1.15 against 1.26 J/m²). The work functions of 41 faces, nearly all of elements, were 0.31 eV off, and 0.11 eV too low on average. Works between other compounds, and the distance, are unchecked. About a fifth of the library was added after this comparison: most of its magnets, ordered alloys and semimetals, every crystal of over 24 atoms, and those with Pr, Nd or a noble gas.", "properties": {"work of separation": {"bar": "missed, with an error in a change of 1.18 J/m², against a bar of 0.45 and 1.44 for predicting no change", "least_change_taken_as_resolved": "1.45 J/m²"}, "contact potential": {"bar": "missed, with an error in a change of 0.41 eV, against a bar of 0.30 and 0.82 for predicting no change", "least_change_taken_as_resolved": "0.45 eV"}}}, "warnings": ["Nothing tests how far the two crystals would react in time, or whether this interface could be grown. Other faces, endings or oxygen contents can give very different values."], "substrate": {"formula": "SrSn", "space_group": "Cmcm", "lattice_lengths_A": [5.071, 12.067, 4.5], "face": "(010)", "cells_in_the_ending": 1, "outer_planes_before_relaxing": "Sr, Sn at 0.7 Å, Sn at 2.6 Å", "on_the_relaxed_bare_face": "each element's outermost atom lies at a depth of 0.0 Å for Sr and 0.5 Å for Sn", "bare_work_function_eV": 2.07}, "film": {"formula": "ScGe", "space_group": "Cmcm", "lattice_lengths_A": [4.009, 10.064, 3.758], "face": "(010)", "cells_in_the_ending": 1, "outer_planes_before_relaxing": "Sc, Ge at 0.5 Å, Ge at 2.3 Å, Sc at 2.7 Å", "on_the_relaxed_bare_face": "each element's outermost atom lies at a depth of 0.0 Å for Sc and 0.2 Å for Ge", "note": "The lattice lengths are the unstrained crystal's, and the bare levels the strained film's.", "bare_work_function_eV": 2.81}, "fit": "6 cells of ScGe(010) on 4 of SrSn(010), with [20-1] along [001], in 91.3 Å² and 104 atoms; the film is strained by +2.6% and −1.6% in the plane and −0.2% along its normal", "values": {"work_of_separation_J_per_m2": 0.82, "shortest_distance_across_A": 3.04, "contact_potential_eV": 0.74}, "standard_errors": {}, "definitions": {"work_of_separation_J_per_m2": "The energy to part the interface into two relaxed slabs, with the film still strained.", "shortest_distance_across_A": "The shortest distance between an atom of the substrate and one of the film.", "contact_potential_eV": "The film's work function less the substrate's, on the bare faces that join."}, "search": ["the learned potential PET-MAD, with D3's dispersion, relaxed 32 placings, and has a work of separation of 0.89 J/m² for this one", "SrSn ends, before relaxing and in one cell of its face, in Sr, Sn at 0.7 Å, Sn at 2.6 Å", "ScGe ends, before relaxing and in one cell of its face, in Sc, Ge at 0.5 Å, Ge at 2.3 Å, Sc at 2.7 Å"], "other_endings": [], "bonding": "shortest distance across 3.04 Å (Sc–Sr, the film's atom first); contacts within 1.17 times their covalent radii and 0.7 Å of both atoms' shortest: Sc–Sr 7.7 per nm² at 3.04–3.64 Å, Ge–Sr 4.4 per nm² at 3.11–3.57 Å, Sc–Sn 4.4 per nm² at 3.21–3.43 Å", "structure": {"cell_A": [[-8.999, 0.0, 0.0], [-4.5, -10.142, 0.0], [0.0, 0.0, 38.4]], "symbols": "Sr Sn Sn Sr Sr Sn Sn Sr Sr Sn Sn Sr Sr Sn Sn Sr Sr Sn Sn Sr Sr Sn Sn Sr Sr Sn Sn Sr Sr Sn Sn Sr Sc Ge Ge Sc Sc Ge Ge Sc Sc Ge Ge Sc Sc Ge Ge Sc Sc Ge Ge Sc Sc Ge Ge Sc Sc Ge Ge Sc Sc Ge Ge Sc Sc Ge Ge Sc Sc Ge Ge Sc Sc Ge Ge Sc Sc Ge Ge Sc Sc Ge Ge Sc Sc Ge Ge Sc Sc Ge Ge Sc Sc Ge Ge Sc Sc Ge Ge Sc Sc Ge Ge Sc", "substrate_atoms": 32, "positions_from_the_learned_potential_A": [[-7.87, -2.53, 7.11], [-10.12, -10.14, 7.62], [-7.87, -5.07, 9.57], [-5.63, -2.53, 10.28], [-7.88, -5.05, 13.0], [-5.55, -2.54, 13.73], [-7.81, -2.58, 15.67], [-10.21, -10.1, 16.1], [-3.37, -2.53, 7.11], [-5.62, -10.14, 7.62], [-3.37, -5.07, 9.57], [-1.13, -2.53, 10.28], [-3.36, -5.09, 12.96], [-10.09, -2.51, 13.68], [-3.29, -2.48, 15.74], [-1.04, -0.04, 16.08], [-7.87, -7.6, 7.11], [-5.62, -5.07, 7.62], [-7.87, -10.14, 9.57], [-5.63, -7.6, 10.28], [-3.38, -0.0, 13.01], [-5.75, -7.6, 13.74], [-7.97, -7.64, 15.91], [-5.56, -5.11, 16.04], [-3.37, -7.6, 7.11], [-10.12, -5.07, 7.62], [-12.37, -10.14, 9.57], [-10.12, -7.6, 10.28], [-12.37, -10.13, 12.96], [-10.11, -7.63, 13.7], [-3.42, -7.6, 15.57], [-10.17, -5.03, 16.04], [-2.74, -1.44, 31.29], [-5.36, -0.59, 31.07], [-4.61, -2.29, 29.18], [-7.24, -1.44, 28.71], [-4.62, -2.29, 26.44], [-7.99, -9.89, 25.98], [-6.49, -3.13, 24.17], [-5.36, -0.6, 23.71], [-2.74, -1.42, 21.42], [-5.37, -0.61, 20.98], [-4.68, -2.23, 19.05], [-7.32, -1.55, 18.72], [-6.49, -3.13, 31.29], [-9.11, -2.28, 31.07], [-8.36, -3.98, 29.18], [-1.99, -3.13, 28.71], [-8.36, -3.98, 26.44], [-7.24, -1.44, 25.98], [-10.24, -4.82, 24.17], [-9.11, -2.29, 23.71], [-6.51, -3.12, 21.44], [-9.14, -2.31, 20.94], [-8.42, -4.04, 19.01], [-2.07, -3.04, 18.72], [-10.24, -4.82, 31.29], [-3.86, -3.97, 31.07], [-3.12, -5.67, 29.18], [-5.74, -4.82, 28.71], [-3.12, -5.67, 26.44], [-1.99, -3.13, 25.98], [-4.99, -6.51, 24.17], [-3.86, -3.98, 23.71], [-10.24, -4.83, 21.42], [-3.84, -3.96, 20.99], [-3.07, -5.62, 19.02], [-5.75, -4.79, 19.08], [-4.99, -6.51, 31.29], [-7.61, -5.66, 31.07], [-6.86, -7.36, 29.18], [-9.49, -6.51, 28.71], [-6.86, -7.36, 26.44], [-5.74, -4.82, 25.98], [-8.74, -8.2, 24.17], [-7.61, -5.67, 23.71], [-4.95, -6.52, 21.44], [-7.63, -5.68, 21.0], [-6.76, -7.36, 19.05], [-9.4, -6.64, 18.79], [-8.74, -8.2, 31.29], [-11.36, -7.35, 31.07], [-10.61, -9.05, 29.18], [-4.24, -8.2, 28.71], [-10.61, -9.05, 26.44], [-9.49, -6.51, 25.98], [-12.49, -9.89, 24.17], [-11.36, -7.36, 23.71], [-8.72, -8.22, 21.42], [-11.35, -7.35, 20.94], [-10.6, -9.12, 19.15], [-4.13, -8.14, 18.67], [-12.49, -9.89, 31.29], [-6.11, -9.05, 31.07], [-0.87, -0.6, 29.18], [-7.99, -9.89, 28.71], [-0.87, -0.6, 26.44], [-4.24, -8.2, 25.98], [-2.74, -1.44, 24.17], [-6.11, -9.05, 23.71], [-12.48, -9.9, 21.42], [-6.09, -9.03, 20.97], [-0.86, -0.55, 19.16], [-7.96, -9.86, 18.76]], "relaxed_positions_A": [[-7.87, -2.53, 7.11], [-10.12, -10.14, 7.62], [-7.87, -5.07, 9.57], [-5.63, -2.53, 10.28], [-7.88, -5.04, 13.04], [-5.54, -2.53, 13.75], [-7.83, -2.57, 15.67], [-10.2, -10.11, 16.14], [-3.37, -2.53, 7.11], [-5.62, -10.14, 7.62], [-3.37, -5.07, 9.57], [-1.13, -2.53, 10.28], [-3.37, -5.09, 13.01], [-10.11, -2.51, 13.67], [-3.28, -2.5, 15.75], [-1.06, -0.03, 16.11], [-7.87, -7.6, 7.11], [-5.62, -5.07, 7.62], [-7.87, -10.14, 9.57], [-5.63, -7.6, 10.28], [-3.38, 0.01, 13.01], [-5.74, -7.6, 13.76], [-7.99, -7.63, 15.87], [-5.6, -5.1, 16.12], [-3.37, -7.6, 7.11], [-10.12, -5.07, 7.62], [-12.37, -10.14, 9.57], [-10.12, -7.6, 10.28], [-12.37, -10.13, 12.99], [-10.13, -7.63, 13.71], [-3.42, -7.57, 15.63], [-10.14, -5.02, 16.09], [-2.73, -1.45, 31.35], [-5.35, -0.6, 31.13], [-4.6, -2.3, 29.25], [-7.23, -1.45, 28.77], [-4.6, -2.3, 26.5], [-7.98, -9.9, 26.04], [-6.48, -3.14, 24.23], [-5.35, -0.61, 23.77], [-2.74, -1.43, 21.47], [-5.37, -0.61, 21.02], [-4.69, -2.24, 19.1], [-7.33, -1.59, 18.75], [-6.48, -3.14, 31.35], [-9.1, -2.29, 31.13], [-8.35, -3.99, 29.25], [-1.98, -3.14, 28.77], [-8.35, -3.99, 26.5], [-7.23, -1.45, 26.04], [-10.23, -4.83, 24.23], [-9.1, -2.3, 23.77], [-6.52, -3.11, 21.51], [-9.14, -2.31, 21.0], [-8.43, -4.07, 19.07], [-2.09, -3.03, 18.77], [-10.23, -4.83, 31.35], [-3.85, -3.98, 31.13], [-3.1, -5.68, 29.25], [-5.73, -4.83, 28.77], [-3.1, -5.68, 26.5], [-1.98, -3.14, 26.04], [-4.98, -6.52, 24.23], [-3.85, -3.99, 23.77], [-10.24, -4.84, 21.49], [-3.83, -3.97, 21.04], [-3.07, -5.62, 19.04], [-5.74, -4.79, 19.15], [-4.98, -6.52, 31.35], [-7.6, -5.67, 31.13], [-6.85, -7.37, 29.25], [-9.48, -6.52, 28.77], [-6.85, -7.37, 26.5], [-5.73, -4.83, 26.04], [-8.73, -8.21, 24.23], [-7.6, -5.68, 23.77], [-4.93, -6.53, 21.51], [-7.62, -5.69, 21.05], [-6.74, -7.36, 19.14], [-9.39, -6.66, 18.85], [-8.73, -8.21, 31.35], [-11.35, -7.36, 31.13], [-10.6, -9.06, 29.25], [-4.23, -8.21, 28.77], [-10.6, -9.06, 26.5], [-9.48, -6.52, 26.04], [-12.48, -9.9, 24.23], [-11.35, -7.37, 23.77], [-8.71, -8.24, 21.49], [-11.33, -7.37, 20.99], [-10.61, -9.14, 19.16], [-4.13, -8.12, 18.72], [-12.48, -9.9, 31.35], [-6.1, -9.05, 31.13], [-0.85, -0.61, 29.25], [-7.98, -9.9, 28.77], [-0.85, -0.61, 26.5], [-4.23, -8.21, 26.04], [-2.73, -1.45, 24.23], [-6.1, -9.06, 23.77], [-12.48, -9.91, 21.46], [-6.07, -9.04, 21.02], [-0.85, -0.55, 19.17], [-7.95, -9.86, 18.84]], "largest_force_eV_per_A": 0.019}, "run_times": ["structure search with the learned potential PET-MAD and D3 (104 atoms): 118 s on 16 vCPUs (AMD EPYC).", "r²SCAN+rVV10 relaxation of a slab in our DFT code, 2 runs (72 to 104 atoms): 40 to 140 s each on 16 vCPUs (AMD EPYC).", "r²SCAN+rVV10 single point of a slab in our DFT code, 2 runs (72 to 104 atoms): 98 to 286 s each on 16 vCPUs (AMD EPYC, Intel Xeon).", "r²SCAN+rVV10 relaxation of a slab in our DFT code (32 atoms): 38 s on 16 vCPUs (AMD EPYC).", "r²SCAN+rVV10 single point of a slab in our DFT code (32 atoms): 183 s on 16 vCPUs (Intel Xeon)."]}